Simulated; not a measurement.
{"formula": "BiBO3", "space_group": "P2/c", "property": "Bader charges", "method": {"name": "r²SCAN, with Bader's analysis of the density", "program": "our DFT code", "known_error": "In our tests on over 100 crystals, our DFT code's and VASP's mean charges of an element differed by 0.01 e in the median, and by about 0.3 e at most, in perchlorates, where our DFT code's match a calculation with all the electrons."}, "notes": ["A Bader charge is not an oxidation state: in a salt it's usually smaller, and in an alloy it also counts how the atoms share the space.", "Our own script averages the atoms' charges, and gives any maximum of the density on a bond between two like atoms of a non-metal or metalloid to those atoms.", "The values leave out spin–orbit coupling.", "The remaining notes are on the crystal's structure and ground state.", "With spin–orbit coupling a gap in r²SCAN is usually too narrow, so it needn't be nearer the real one than the gap without."], "caution": "The crystal's structure or ground state is in some doubt; see the notes after the results.", "structure": {"cell": {"a": 4.425, "b": 4.861, "c": 6.262, "beta": 105.62}, "sites": [["Bi", "2e", 0, 0.2221, 0.25], ["B", "2f", 0.5, 0.7148, 0.25], ["O", "2f", 0.5, 0.4352, 0.25], ["O", "4g", 0.2374, 0.1416, 0.6313]], "relaxed_in": "r²SCAN", "starting_structure": "a calculated one from the Alexandria database"}, "values": {"mean_charges_e": {"Bi": 2.07, "B": 2.41, "O": -1.49}, "mean_basin_volumes_Å3": {"Bi": 18.5, "B": 1.6, "O": 14.9}}, "ground_state": {"method": "r²SCAN", "program": "our DFT code", "energy_above_hull_meV_per_atom": 24, "magnetic_order": "none"}, "notes_on_the_results": {"notes": ["The remaining notes are on the crystal's structure and ground state.", "Another structure of this formula, a measured one (COD 7209481) in space group P2_1/c, lies 24 meV per atom below the crystal.", "Without spin–orbit coupling, a wide gap in r²SCAN of an oxide of Bi is typically within about 10% of the measured edge of absorption."]}, "run_times": {"this_property": ["Our DFT code, r²SCAN single point with Bader charges (10 atoms, 280 k-points): 16 s on 4 vCPUs (AMD EPYC)."]}}